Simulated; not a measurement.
{"formula": "Pb2CdUO8", "space_group": "Cmmm", "property": "relaxed structure and formation energy", "method": {"name": "r²SCAN", "program": "dft", "known_error": "On compounds of Pa to Cm in our tests, with or without rVV10, it missed over 50 measured formation enthalpies by 0.07 to 0.08 eV per atom and 147 volumes by 2.2% on average. Its competing phases and elements may have used any of our builds. Put on one zero, their energies agreed within 0.13 meV per atom in nine of ten, but about one magnetic run in fifty ended in another state."}, "notes": ["A learned potential took the relaxation's first steps, and DFT finished it. No distortion of lower symmetry was looked for, except any that an order of spins or orbitals brings, so the crystal may be unstable against one.", "The values with spin–orbit coupling rest on a further run, with no atom moved. All the others leave it out. With Pa to Cm we haven't tested the coupling's effect on the formation energy against measurement, and it can differ much between functionals and between programs.", "The hull is built from a list of measured and predicted phases of these elements, in the same method. Most of those were relaxed by a learned potential and then loosely by DFT, which in a few left the potential's cell as it was.", "In our tests the cohesive energies of Th to Cm missed by up to 1 eV per atom.", "Without spin–orbit coupling, which lowers free atoms of Tl, Pb, Bi and Po, the cohesive energy is too high.", "A label such as O1 counts that element's sites, in the structure's order.", "The formation energy is relative to fcc Pb, hcp Cd, α-U and O₂ molecules.", "Our list of phases has no other structure of this formula, so none was compared.", "Uranium has no stable isotope, so this crystal is radioactive.", "Where empty 5f levels set the gap, that in r²SCAN can be far narrower than a hybrid functional's, and we haven't tested it against measurement.", "With spin–orbit coupling a gap in r²SCAN is usually too narrow, so it needn't be nearer the real one than the gap without."], "values": {"formation_energy_eV_per_atom": -1.771, "energy_above_hull_meV_per_atom": 40, "cohesive_energy_eV_per_atom": 4.68, "band_gap_eV": 1.53, "gap_is_direct": false, "least_direct_gap_eV": 1.73, "density_g_per_cm3": 8.55, "volume_Å3_per_atom": 14.45, "magnetic_order": "none", "formation_energy_with_spin_orbit_eV_per_atom": -1.749, "band_gap_with_spin_orbit_eV": 1.35, "least_direct_gap_with_spin_orbit_eV": 1.48, "dimensions_of_bonding": 3, "is_polar": false, "nearest_neighbours_Å": {"U–O": 2.03, "Pb–O": 2.14, "Cd–O": 2.23}, "neighbours": {"Pb": "6 O (2 at 2.14, 2 at 2.19 and 2 at 2.23 Å) [PbO₆ octahedron, angles 79 to 100°]", "Cd": "6 O (2 at 2.23 and 4 at 2.32 Å) [CdO₆ octahedron, angles 74 to 106°]", "U": "6 O (4 at 2.03 and 2 at 2.21 Å) [UO₆ octahedron, angles 87 to 93°]", "O1": "2 Pb at 2.14 Å and 1 Cd at 2.23 Å", "O2": "2 Pb at 2.19 Å and 1 U at 2.21 Å", "O3": "1 U at 2.03 Å, 1 Pb at 2.23 Å and 1 Cd at 2.32 Å"}, "shortest_distances_of_other_pairs_Å": {"Pb–Pb": 3.28, "Cd–U": 3.34, "Pb–Cd": 3.96, "Pb–U": 3.98}, "lowest_mixture_of_other_formulas": [{"formula": "PbO2", "space_group": "P4_2/mnm", "share_of_atoms": 0.5, "formation_energy_eV_per_atom": -0.964, "structure_is_from": "the Materials Project"}, {"formula": "CdUO4", "space_group": "Cmmm", "share_of_atoms": 0.5, "formation_energy_eV_per_atom": -2.658, "structure_is_from": "the Materials Project"}], "energy_above_that_mixture_meV_per_atom": 40}, "structure": {"cell": {"a": 7.214, "b": 7.209, "c": 6.67}, "sites": [["Pb", "4k", 0, 0, 0.2459], ["Cd", "2b", 0.5, 0, 0], ["U", "2c", 0.5, 0, 0.5], ["O", "4g", 0.1912, 0, 0], ["O", "4h", 0.1934, 0, 0.5], ["O", "8n", 0, 0.3072, 0.279]], "relaxed_in": "r²SCAN", "before_relaxation": {"source": "a calculated one from the Alexandria database", "space_group": "Cmmm", "cell": {"a": 7.317, "b": 7.32, "c": 6.739}, "sites": [["Pb", "4k", 0, 0, 0.2464], ["Cd", "2b", 0.5, 0, 0], ["U", "2c", 0.5, 0, 0.5], ["O", "4g", 0.1911, 0, 0], ["O", "4h", 0.1948, 0, 0.5], ["O", "8n", 0, 0.3086, 0.2808]]}}, "notes_on_the_results": {"notes": ["Through its 6 O, Pb shares edges with 2 Pb, and corners with 4 Cd and 4 U. Through its 6 O, Cd shares edges with 2 U, and corners with 8 Pb. Through its 6 O, U shares edges with 2 Cd, and corners with 8 Pb.", "No moments survive from a start with parallel spins.", "The band gap is indirect, from the zone-boundary point k = (0, 0, 0.5) to a point near k = (0, 0.2, 0). The least direct gap lies at the zone-boundary point k = (0, 0, 0.5). Here k is in the reciprocal axes of the conventional cell."]}, "run_times": {"relaxation_and_ground_state": ["The learned potential PET-OMat, first guess at the structure, which DFT may not use (12 atoms): 7 s on 4 vCPUs (AMD EPYC).", "r²SCAN single point, 3 runs (12 atoms): from 9 s (32 k-points) to 35 s (72 k-points, spin-polarised) on 4 vCPUs (Intel Xeon), summing to 67 s.", "r²SCAN relaxation (12 atoms, 72 k-points, 8 steps): 89 s on 4 vCPUs (Intel Xeon).", "r²SCAN single point with band energies, 3 runs (12 atoms, 72 k-points): from 14 s (bands at 13 k-points) to 21 s (bands at 32 k-points) on 4 vCPUs (Intel Xeon), summing to 54 s.", "r²SCAN+SOC single point with band energies, 2 runs (12 atoms, 32 k-points): 9 s (bands at 12 k-points) and 20 s (with a search for the band edges over many further k-points) on 16 vCPUs (Intel Xeon).", "Together these used 22 vCPU-minutes."]}}